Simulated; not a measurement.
{"formula": "ScHfZn4", "space_group": "F-43m", "property": "optical response and colour of a metal", "method": {"name": "r²SCAN", "program": "dft", "known_error": "In our tests on 21 metals, its reflectance near 633 nm missed the measured one by 4 percentage points in the median, but by 19 to 28 in copper, TiN and AuAl₂, and in an earlier test by 38 in VN."}, "notes": ["The spectrum is that of independent particles, without local fields or spin–orbit coupling. The free electrons' damping isn't calculated, but taken as 0.1 eV. The transitions between bands are smeared by 0.1 eV, and their lifetimes, which would smooth peaks and dips, are left out.", "A reflectance is a flat surface's at normal incidence, and the colour is that of its mirror reflection in daylight. They and ε are means over polarisations. The film is free-standing and has that mean ε, and the sunlight is AM1.5G. The sphere is far smaller than the wavelength, and a value for a range is a mean over photon energy. The dip is the lowest clear local minimum from 390 to 750 nm, and its place is only rough.", "These are the figures of the magnetic order that is given, and can change much with that order. The plasma energy and colour can be far off if the moments are false.", "The lowest plasmon is taken as the first energy at which ε₁ rises through zero with an ε₂ under 2, or under 5 if that zero is sharp. The strongest peak of energy loss can lie far higher. Over 8 eV ε₁ often grazes zero, so the plasmon can be many eV wide, and another zero could have counted. Its energy hasn't been tested against measurement.", "The remaining notes are on the crystal's structure and ground state.", "r²SCAN can give a metal moments that are too large, or that the real one lacks, and can choose the wrong order."], "structure": {"cell": {"a": 7.318}, "sites": [["Sc", "4a", 0, 0, 0], ["Hf", "4c", 0.25, 0.25, 0.25], ["Zn", "16e", 0.6247, 0.6247, 0.6247]], "relaxed_in": "r²SCAN", "starting_structure": "a calculated one from the Alexandria database"}, "values": {"unscreened_plasma_energy_of_free_electrons_eV": 4.23, "lowest_plasmon_eV": 14.27, "interband_onset_eV": null, "reflectance_percent": {"450 nm": 42, "550 nm": 60, "633 nm": 65, "650 nm": 65}, "permittivity_at_633_nm": {"ε1": -9.7, "ε2": 16}, "dip_in_reflectance": {"wavelength_nm": 390, "reflectance_percent": 36}, "interband_ε2": {"0.5 eV": 66, "0.75 eV": 58, "1 eV": 46, "1.25 eV": 36, "1.5 eV": 30, "2 eV": 15, "3 eV": 8.0, "5 eV": 9.1}, "plasmonic_quality_−ε1/ε2_at_633_nm": 0.61, "colour_CIELAB": {"L*": 82, "a*": -1, "b*": 17, "C*": 17}, "sunlight_absorbed_by_an_opaque_piece_percent": 37, "daylight_through_a_10_nm_film_percent": 34, "absorption_of_a_small_sphere_in_water_um2_per_um3": {"400 to 700 nm": 24, "700 to 1350 nm": 4.3}, "mean_interband_ε2_from_800_to_2500_nm": 46}, "ground_state": {"method": "r²SCAN", "program": "dft", "energy_above_hull_meV_per_atom": 41, "magnetic_order": "ferromagnetic"}, "notes_on_the_results": {"notes": ["The mean ε₁ first rises through zero at 2.91 eV, but with an ε₂ of 8.0 that is too damped to count as a plasmon. The lowest zero that is sharp, or has little loss, is the plasmon at 14.27 eV.", "Up to 8 eV, the mean ε₂ of the transitions between bands has local peaks of 10 at 3.7 eV and 14 at 5.8 eV. It is already over 1 at 0.3 eV, the lowest energy that is looked at, so no onset is given. A clear window, in which it stays under 1 just above the plasmon, is looked for only where the plasmon lies under 5 eV.", "The absorption of a small sphere of it in water has no strong, clear peak between 0.5 and 5 eV. The sphere's plasmon needs ε₁ near −3.5 and a small ε₂."]}, "run_times": {"this_property": ["r²SCAN single point with independent-particle optics (6 atoms, 1,024 k-points, 85 bands, k·p interpolation between the k-points, spin-polarised): 2.1 min on 4 vCPUs (Intel Xeon)."]}}